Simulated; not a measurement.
{"formula": "ZnIn2Ga3", "space_group": "Cm", "property": "electric field gradients and quadrupole couplings", "method": {"name": "r²SCAN", "program": "dft", "known_error": "In our tests on 74 crystals, 83 quadrupole couplings of various elements lay typically 10% from the measured ones, and within 25% four times in five, though small ones can be far off."}, "notes": ["The gradients are for atoms at rest. Vzz is the tensor's principal value of largest size. A coupling is the size of eQVzz/h, for the isotope's tabulated quadrupole moment Q (Stone, IAEA, INDC(NDS)-0833, 2021). A site's number counts its element's sites in the structure's order.", "Spin–orbit coupling is left out, which can move the gradients at and beside In. In our tests it moved some heavy elements' by next to nothing, and Bi's in Bi₂Se₃ by over half.", "At Zn, In1 and In2, a coarser mesh of k-points may change the gradient by up to a quarter, or by 0.04 × 10²¹ V/m² where it is small."], "caution": "Some of these results are doubtful; see the notes after them.", "structure": {"cell": {"a": 10.061, "b": 4.081, "c": 7.574, "beta": 128.1}, "sites": [["Zn", "2a", 0, 0, 0], ["In", "2a", 0.2766, 0, 0.9855], ["In", "2a", 0.4356, 0, 0.6613], ["Ga", "2a", 0.0111, 0, 0.3618], ["Ga", "2a", 0.6952, 0, 0.2532], ["Ga", "2a", 0.7002, 0, 0.6199]], "relaxed_in": "r²SCAN", "starting_structure": "a calculated one from the Alexandria database"}, "values": {"sites": {"Zn": {"Vzz_1e21_V_per_m2": -2.76, "asymmetry": 0.3, "isotope": "67Zn", "quadrupole_coupling_size_MHz": 8.14, "highest_NQR_line_MHz": 2.4}, "In1": {"Vzz_1e21_V_per_m2": 5.29, "asymmetry": 0.98, "isotope": "115In", "quadrupole_coupling_size_MHz": 98.7, "highest_NQR_line_MHz": 15.1}, "In2": {"Vzz_1e21_V_per_m2": 4.37, "asymmetry": 0.8, "isotope": "115In", "quadrupole_coupling_size_MHz": 81.6, "highest_NQR_line_MHz": 12.9}, "Ga1": {"Vzz_1e21_V_per_m2": 2.3, "asymmetry": 0.89, "Vzz_axis": "at 86° to its shortest bond (to Ga)", "isotope": "69Ga", "quadrupole_coupling_size_MHz": 9.52, "highest_NQR_line_MHz": 5.36}, "Ga2": {"Vzz_1e21_V_per_m2": -2.25, "asymmetry": 0.74, "Vzz_axis": "at 50° to its shortest bond (to Zn)", "isotope": "69Ga", "quadrupole_coupling_size_MHz": 9.29, "highest_NQR_line_MHz": 5.05}, "Ga3": {"Vzz_1e21_V_per_m2": -3.66, "asymmetry": 0.82, "Vzz_axis": "towards a neighbouring Zn", "isotope": "69Ga", "quadrupole_coupling_size_MHz": 15.1, "highest_NQR_line_MHz": 8.38}}}, "ground_state": {"method": "r²SCAN", "program": "dft", "energy_above_hull_meV_per_atom": 63, "magnetic_order": "none"}, "notes_on_the_results": {"notes": ["By Löwdin's projections, Ga1's p orbital along the axis of Vzz holds 0.66 electrons, and the two across it 0.66 each on average; Ga2's p orbital along the axis of Vzz holds 0.74 electrons, and the two across it 0.66 each on average; Ga3's p orbital along the axis of Vzz holds 0.85 electrons, and the two across it 0.72 each on average. These counts move charge from anions to cations, so they compare only between sites with like neighbours, and to about 0.03 electron. In our tests an imbalance of under 0.2 electron followed the gradient poorly.", "Where the asymmetry is near 1, Vzz's sign and axis say little."]}, "run_times": {"this_property": ["r²SCAN single point with electric field gradients, 2 runs (6 atoms): 27 s (1,600 k-points) and 54 s (3,360 k-points) on 16 vCPUs (AMD EPYC).", "r²SCAN single point (6 atoms, 756 k-points): 58 s on 4 vCPUs (AMD EPYC).", "Together these used 25 vCPU-minutes."]}}